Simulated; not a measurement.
{"step": "Rh(CH3C(O)CHC(CH2)O)(acac)* → Rh(acac)* + CH3C(O)CHC(CH2)O*", "abbreviations": {"acac": "acetylacetonate, C5H7O2"}, "face": "Rh(111)", "about": "Part of a network of reactions for the thermal atomic layer deposition of Rh on itself. The slab was cut from the crystal at rev-vdW-DF2's lattice (a = 3.811 Å), and is 6.6 Å thick, with its lowest 50% of atoms held. In rev-vdW-DF2's tests of this slab with Cl, CO and an adatom, a finer k-mesh than the energies' moved an energy of adsorption by up to 0.01 eV (0.6%), a wider cell (where the site was the same) by 0.04 eV (2.1%), and more held layers by 0.06 eV (3.0%), where the percentages are of those energies' mean size. The clean slab has no moment in rev-vdW-DF2, but r²SCAN+rVV10 has a magnetic state that is 3 meV an atom lower, which isn't used.", "method": "Plane-wave PAW DFT in our DFT code. rev-vdW-DF2 made the structures and vibrations, from starts that learned potentials proposed, and r²SCAN+rVV10, optB88-vdW and RPBE are single points on those structures. optB88-vdW is close kin to rev-vdW-DF2, so their agreement shows little, and RPBE has no dispersion, so it binds large fragments too weakly. A star marks what is adsorbed. Each fragment is alone in its cell on a clean face, where a film that grows is crowded and rough. Energies are electronic, with no zero-point energy unless they say so. The slab is Rh100, with its lowest 50 atoms held, in a cell of 1.57 nm² by 25 Å, with a dipole correction. Its k-mesh is 2×2 shifted for structures and 3×3 for energies, which are extrapolated from a Gaussian smearing of 0.2 eV. Each energy had a search for lower electronic states. rev-vdW-DF2's also tested for a magnet, and the other methods have spin only where it found one. Wavenumbers are with the slab held still, so by the reduced mass the stretch of a bond to one of its atoms is too low, by up to about half where that atom is much the lighter. Reactants and products are each at their lowest found, and apart, from runs that aren't among those timed here. Atoms count as bonded within 1.22 times the sum of their covalent radii plus 0.1 Å, and hollows of different stacking aren't told apart.", "search": "The learned potential PET-MAD began 32 scans, and refined the lowest. Another learned potential climbed from 32 copies of the lowest tops. DFT tried 3 of the lowest paths, and a lower one may exist. Moves between sites and conformers are taken to be faster than the step. One calculator jumped between all these structures, which is the likely cause of any warning on its trajectory's energy.", "known_errors": ["Against 15 barriers of small molecules on Ru, Rh, Ir and NiAl, derived from measurements (three are those of functionals that match molecular beams, one of them RPBE), the mean absolute error was 0.41 eV (46% of the mean size) in rev-vdW-DF2, 0.50 (55%) in r²SCAN+rVV10, 0.35 (39%) in optB88-vdW and 0.16 (18%) in RPBE. On average rev-vdW-DF2 put the 7 from the gas 0.56 eV (77%) too low, the 5 splittings on the surface 0.29 eV (31%) too low and the 3 recombinations 0.28 eV (22%) too high. In rev-vdW-DF2, 29 differences between them of over 0.2 eV (0.87 on average) were 58% off, and 86% had the right sign. So rev-vdW-DF2 missed our pass mark (0.2 eV and 25%, with differences under 50% off and 85% right in sign). RPBE met it. Trends between faces are barely tested. No measured case had a halogen, a precursor or a large ligand, or was on Mo or a silicide.", "In all 26 whole reactions that were checked against tabulated enthalpies (of metal halides, carbonyls and RuO₄), all four methods put the way from the gaseous precursor to the film too far uphill, by a mean 1.6 to 1.9 eV a molecule (47% to 57% of the mean size). Their spread doesn't show this error, and how it's shared among the steps is unknown.", "A random 162 steps were searched again on PET-MAD alone, about three times as hard and from another seed. In rev-vdW-DF2 its top was over 0.1 eV lower (about 14% of a typical barrier) in 24, and that much higher in 11. Only 10 of the lower ones were converged saddles that lead to the products, and those were at most 0.5 eV lower.", "As a test of the program alone, VASP made r²SCAN+rVV10 single points on the same structures for 1099 steps of smaller fragments without spin. Its barriers differed from our DFT code's by a mean 0.004 eV (0.6% of their mean size), and by at most 0.03."], "outcome": "The top is a saddle that was converged on DFT's forces, with a negative curvature along its mode. DFT relaxations from its two sides gave the structures before and after it. Those could stop at 0.05 eV/Å, so either may be a shelf and no true minimum. It's the highest point of a path of several stages, not all of which DFT followed. The reactants are still whole on both sides of this saddle, so it only changes how they're bound. A further search went on from there towards the products, and its top lies 0.20 eV lower in rev-vdW-DF2.", "top_above_the_reactants_eV": {"rev-vdW-DF2": 1.29, "r²SCAN+rVV10": 1.36, "optB88-vdW": 1.26, "RPBE": 1.07, "range": "0.29 eV, 23% of their mean size (0.10 eV without RPBE)"}, "reaction_energy_eV": {"rev-vdW-DF2": 0.93, "r²SCAN+rVV10": 1.1, "optB88-vdW": 0.89, "RPBE": 0.27, "range": "0.83 eV, 104% of their mean size (0.21 eV without RPBE)", "signs": "agree"}, "rates": {"about": "By transition-state theory, at kT/h over the highest in free energy of the top and the two sides, with no tunnelling, diffusion or count of equivalent paths. Where two fragments meet, a constant is per site, and is to be multiplied by both coverages. The adsorbate's atoms vibrate harmonically on a rigid slab, with imaginary modes and those under 50 cm⁻¹ raised to that, which understates the entropy of what is loosely bound.", "°C": [200, 300, 400], "forward": {"rev-vdW-DF2_zero_point_change_to_the_top_eV": -0.04, "rev-vdW-DF2_prefactor_over_the_top_at_300_°C_per_s": "4.7e+13", "log10_rate_constant_per_s": {"rev-vdW-DF2": [0.3, 2.7, 4.3], "r²SCAN+rVV10": [-0.5, 2.1, 3.8], "optB88-vdW": [0.6, 2.9, 4.6], "RPBE": [2.7, 4.6, 6.0], "range": [3.2, 2.5, 2.2], "range_without_RPBE": [1.1, 0.8, 0.8]}}, "backward": {"rev-vdW-DF2_zero_point_change_to_the_top_eV": -0.03, "rev-vdW-DF2_prefactor_over_the_top_at_300_°C_per_s": "2.3e+11", "log10_rate_constant_per_s": {"rev-vdW-DF2": [7.8, 8.4, 8.8], "r²SCAN+rVV10": [8.8, 9.3, 9.6], "optB88-vdW": [7.7, 8.3, 8.8], "RPBE": [3.2, 4.6, 5.6], "range": [5.6, 4.7, 4.0], "range_without_RPBE": [1.1, 1.0, 0.8]}}}, "in_rev-vdW-DF2": {"apart": {"Rh(CH3C(O)CHC(CH2)O)(acac)*": "Rh to 3 Rh; C to 1 Rh (×6); O to 1 Rh (×3)", "Rh(acac)*": "Rh to 3 Rh; C to 1 Rh", "CH3C(O)CHC(CH2)O*": "C to 1 Rh (×3); O to 1 Rh (×2)"}, "along_the_path": {"before": {"eV_against_the_top_on_the_structures_mesh": -1.2, "parting_Rh1–O6_Å": 2.05, "bonded": "Rh to 3 Rh; C to 1 Rh (×5); O to 1 Rh (×2)"}, "top": {"eV_against_the_top_on_the_structures_mesh": 0.0, "parting_Rh1–O6_Å": 2.47, "bonded": "Rh to 3 Rh; C to 1 Rh (×5); O to 1 Rh (×3)"}, "after": {"eV_against_the_top_on_the_structures_mesh": -0.42, "parting_Rh1–O6_Å": 2.11, "bonded": "Rh to 3 Rh; C to 1 Rh (×4); O to 1 Rh (×3)"}}, "at_the_top": {"bonds_to_the_slab_Å": {"Rh1–Rh(s)": [2.43, 2.85, 2.87], "C2–Rh(s)": [2.16], "C5–Rh(s)": [2.37], "O6–Rh(s)": [2.14], "C7–Rh(s)": [2.17], "O14–Rh(s)": [2.13], "C19–Rh(s)": [2.19], "O20–Rh(s)": [2.29], "C21–Rh(s)": [2.18]}, "own_bonds_Å": {"C2–C5": 1.43, "C5–O6": 1.32, "C5–C7": 1.47, "C7–C9": 1.44, "C9–C10": 1.51, "C9–O14": 1.31, "C15–C19": 1.51, "Rh1–O20": 1.98, "C19–O20": 1.35, "C19–C21": 1.48, "C21–C23": 1.45, "C23–C24": 1.51, "Rh1–O28": 2.05, "C23–O28": 1.27}, "bader_charge_e": -0.62, "bader_charges_e": {"Rh1": 0.71, "C2": -0.11, "C5": 0.63, "O6": -1.06, "C7": -0.1, "C9": 0.69, "C10": 0.01, "O14": -1.06, "C15": 0.02, "C19": 0.52, "O20": -0.95, "C21": -0.1, "C23": 0.79, "C24": 0.01, "O28": -1.04}, "work_function_eV": {"clean": 5.42, "with_it": 4.35}, "d_band_centre_of_the_bonded_atoms_when_clean_eV": -1.77, "largest_move_of_a_slab_atom_Å": 0.18, "wavenumbers_cm-1": "115i 47 59 71 78 102 118 128 141 149 161 174 176 185 215 220 242 246 253 255 260 300 320 355 374 387 392 449 477 479 510 563 591 603 625 651 726 784 820 851 875 888 898 899 964 969 981 986 989 993 1001 1111 1140 1179 1234 1235 1281 1325 1336 1336 1340 1356 1398 1399 1400 1405 1412 1418 1420 1431 1458 2903 2912 2932 2971 2973 2998 3002 3008 3008 3026 3033 3041 3093", "structure_Å": "Rh1 0.00 0.00 2.14; C2 2.10 -4.36 2.28; H3 3.03 -3.87 2.57; H4 1.95 -5.37 2.65; C5 0.95 -3.51 2.16; O6 1.12 -2.20 2.09; C7 -0.40 -4.08 2.23; H8 -0.45 -5.08 2.67; C9 -1.60 -3.30 2.37; C10 -2.79 -3.92 3.06; H11 -2.78 -5.02 3.00; H12 -2.75 -3.62 4.12; H13 -3.73 -3.53 2.64; O14 -1.68 -2.02 2.12; C15 0.37 4.13 2.99; H16 1.44 4.25 2.77; H17 0.24 3.96 4.08; H18 -0.16 5.05 2.71; C19 -0.20 2.93 2.25; O20 0.63 1.87 2.28; C21 -1.67 2.77 2.26; H22 -2.18 3.71 2.51; C23 -2.27 1.63 2.93; C24 -3.67 1.76 3.46; H25 -4.21 2.59 2.97; H26 -4.22 0.82 3.29; H27 -3.63 1.94 4.55; O28 -1.67 0.55 3.21; Rh(s) 1.86 0.40 0.02; Rh(s) -0.88 0.41 -0.08; Rh(s) 0.55 -1.89 0.05; Rh(s) 1.87 -4.31 0.13; Rh(s) -0.88 -4.30 0.12; Rh(s) -2.21 -1.93 0.06; Rh(s) 0.49 2.76 0.18; Rh(s) -2.22 2.71 0.15"}}, "notes": ["Whatever has over nine atoms other than H is in a wider cell than the rest. Each energy is taken against its own cell's clean slab."], "run_times": ["a search for a fragment's poses with the learned potential PET-MAD (128 atoms): 580 s on 16 vCPUs (AMD EPYC).", "a search for a step's saddles with the learned potential PET-MAD, 2 runs (128 atoms): 1,242 to 2,026 s each on 16 vCPUs (AMD EPYC).", "rev-vdW-DF2 search for a saddle and its ends in our DFT code, with the learned potential PET-MAD choosing the steps, 3 runs (128 atoms): 1,747 to 4,543 s each on 16 vCPUs (AMD EPYC).", "rev-vdW-DF2 relaxation of a slab in our DFT code (100 atoms): 59 s on 16 vCPUs (AMD EPYC).", "rev-vdW-DF2 single point on a slab in our DFT code, with a search for lower electronic states, 3 runs (100 to 128 atoms): 37 to 1,402 s each on 16 vCPUs (AMD EPYC).", "r²SCAN+rVV10 single point on a slab in our DFT code, with a search for lower electronic states, 2 runs (100 to 128 atoms): 352 to 533 s each on 16 vCPUs (AMD EPYC).", "optB88-vdW single point on a slab in our DFT code, with a search for lower electronic states, 2 runs (100 to 128 atoms): 75 to 179 s each on 16 vCPUs (AMD EPYC).", "RPBE single point on a slab in our DFT code, with a search for lower electronic states, 2 runs (100 to 128 atoms): 57 to 153 s each on 16 vCPUs (AMD EPYC).", "searches for saddles and their ends with a learned potential, and not DFT (128 atoms): 39 s on one shared H100.", "rev-vdW-DF2 force constants of an adsorbate by finite differences in our DFT code, 5 runs (128 atoms): 1,210 to 1,831 s each on 16 vCPUs (AMD EPYC)."]}